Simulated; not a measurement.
{"formula": "Sr3Zn5", "space_group": "C2/m", "property": "relaxed structure and formation energy", "method": {"name": "r²SCAN", "program": "dft", "known_error": "On alloys and other crystals with few anions or none in our tests, it missed measured formation enthalpies by 0.05 eV per atom and volumes by 1.5% on average. Its competing phases and elements may have used any of our builds. Put on one zero, their energies agreed within 0.13 meV per atom in nine of ten, but about one magnetic run in fifty ended in another state."}, "notes": ["A learned potential took the relaxation's first steps, and DFT finished it. No distortion of lower symmetry was looked for, except any that an order of spins or orbitals brings, so the crystal may be unstable against one.", "The hull is built from a list of measured and predicted phases of these elements, in the same method. Most of those were relaxed by a learned potential and then loosely by DFT, which in a few left the potential's cell as it was.", "The states at the Fermi level are averaged over about 0.1 eV.", "A label such as Sr1 counts that element's sites, in the structure's order.", "The formation energy is relative to fcc Sr (ferromagnetic in r²SCAN, unlike the real metal; the moments lower that metal by about 8 meV per Sr atom) and hcp Zn.", "Our list of phases has no other structure of this formula, so none was compared."], "structure": {"cell": {"a": 6.524, "b": 17.678, "c": 7.684, "beta": 106.5}, "sites": [["Sr", "4g", 0, 0.167, 0], ["Sr", "4h", 0, 0.2116, 0.5], ["Sr", "4i", 0.2629, 0, 0.7291], ["Zn", "4i", 0.1738, 0, 0.1381], ["Zn", "8j", 0.0275, 0.3364, 0.1704], ["Zn", "8j", 0.1673, 0.4023, 0.6287]], "relaxed_in": "r²SCAN", "before_relaxation": {"source": "a calculated one from the Alexandria database", "space_group": "C2/m", "cell": {"a": 6.479, "b": 17.781, "c": 7.871, "beta": 106.27}, "sites": [["Sr", "4g", 0, 0.167, 0], ["Sr", "4h", 0, 0.2112, 0.5], ["Sr", "4i", 0.255, 0, 0.7253], ["Zn", "4i", 0.1854, 0, 0.1284], ["Zn", "8j", 0.034, 0.3358, 0.1724], ["Zn", "8j", 0.1715, 0.4031, 0.6281]]}}, "values": {"formation_energy_eV_per_atom": -0.145, "energy_above_hull_meV_per_atom": 90, "cohesive_energy_eV_per_atom": 1.74, "band_gap_eV": 0.0, "states_at_fermi_level_per_eV_per_atom": 0.63, "unenhanced_sommerfeld_coefficient_mJ_per_K2_per_mol_of_atoms": 1.47, "density_g_per_cm3": 4.61, "volume_Å3_per_atom": 26.55, "magnetic_order": "none", "dimensions_of_bonding": 3, "is_polar": false, "nearest_neighbours_Å": {"Zn–Zn": 2.49, "Sr–Zn": 3.2}, "neighbours": {"Sr1": "10 Zn at 3.23 to 3.68 Å and 2 Sr at 3.92 Å", "Sr2": "8 Zn at 3.31 to 3.60 Å and 4 Sr (2 at 3.53 and 2 at 3.92 Å)", "Sr3": "9 Zn at 3.20 to 3.52 Å", "Zn1": "3 Zn (2 at 2.49 and 1 at 2.63 Å) and 5 Sr at 3.23 to 3.52 Å", "Zn2": "2 Zn at 2.54 Å (133° apart) and 6 Sr at 3.20 to 3.68 Å [2 more Zn at 3.57 to 3.66 Å]", "Zn3": "3 Zn (1 at 2.49, 1 at 2.50 and 1 at 2.54 Å) and 5 Sr at 3.29 to 3.60 Å [2 more Zn at 3.45 to 3.57 Å]"}, "lowest_mixture_of_other_formulas": [{"formula": "SrZn2", "space_group": "Imma", "share_of_atoms": 0.75, "formation_energy_eV_per_atom": -0.246, "structure_is_from": "the Materials Project"}, {"formula": "SrZn", "space_group": "Pnma", "share_of_atoms": 0.25, "formation_energy_eV_per_atom": -0.201, "structure_is_from": "the Materials Project"}], "energy_above_that_mixture_meV_per_atom": 90}, "notes_on_the_results": {"notes": ["No lower state came from starting with parallel spins."]}, "run_times": {"relaxation_and_ground_state": ["The learned potential PET-MAD, first guess at the structure, which DFT may not use (16 atoms): 12 s on 4 vCPUs (AMD EPYC).", "r²SCAN single point, 2 runs (16 atoms): 21 s (81 k-points, light settings) and 45 s (24 k-points, spin-polarised) on 4 vCPUs (Intel Xeon).", "r²SCAN single point, 3 runs (16 atoms): from 15 s (81 k-points, spin-polarised, light settings) to 31 s (240 k-points) on 16 vCPUs (Intel Xeon), summing to 72 s.", "r²SCAN relaxation (16 atoms, 108 k-points, 5 steps): 35 s on 16 vCPUs (Intel Xeon).", "r²SCAN single point with band energies (16 atoms, 120 k-points, bands at 181 k-points): 20 s on 16 vCPUs (Intel Xeon).", "Together these used 39 vCPU-minutes."]}}